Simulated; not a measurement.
{"material": "amorphous Ag₅Se₉₅", "family": "selector and phase-change alloys", "design": {"base": "Se", "second": "Ag", "second_percent": 5, "third": null, "third_percent": 0, "fourth": null, "fourth_percent": 0}, "nominal_atomic_percent": {"Ag": 5.0, "Se": 95.0}, "method": "One cell of this glass, which learned potentials quenched from the melt and DFT then relaxed. One cell's values scatter about the glass's. The melts were cooled under a load, which was chosen to bring six trial glasses near their measured densities. So fast a quench leaves more disorder than a real glass has, and the composition may really crystallise or unmix. VASP then calculated the cells in r²SCAN+rVV10 at one k-point, without spin. A learned potential proposes how the ions follow a strain or a field, and directions in which it slides are pinned. That can leave one cell's modulus a fifth too high. The moduli are Voigt's averages, an upper bound. Neighbours are counted within 0.4 Å of the sum of their covalent radii but not across four-membered rings, and their means are over the atoms. The mean bond length averages each kind of bond's median. The formation energy is from the elements' crystals and molecules, with no correction. The electrons' responses are plain r²SCAN's. The spectrum is of independent electrons on a finer mesh, with the empty bands raised by HSE06's shift. Tauc's line is fitted where α is 100,000 to 400,000 per cm. The index is at 1550 nm, from that spectrum alone. The index leaves out the defects' absorption, below the Tauc gap or under 0.25 eV in r²SCAN. A nearly gapless cell's index can be a fifth from the others'.", "check_against_measurements": {"summary": "Against measurements on chalcogenide films and glasses, this method's mean error, and its root-mean-square error in a change, were: density 3% low and 4% (32 cases, and 1 with no value); Young's modulus 14% low and 20% (32 cases); index 7% high and 11% (18 cases); dielectric constant κ 4% high and 24% (8 cases, and 2 with no value); Tauc gap 22% low and 29% (27 cases). Over amorphous materials of all sorts, they were 1% high and 2% for 50 bond lengths, and 1% high and 13% for 53 coordination numbers. Between like materials the Tauc gap did no better than predicting no change. There were too few cases to judge dielectric constant κ. No formation energy or thermal conductivity was compared.", "properties": {"density": {"bar": "met", "least_change_taken_as_resolved": "10%"}, "Young's modulus": {"bar": "missed, with an error in a change of 20%, against a bar of 13% and 44% for predicting no change", "least_change_taken_as_resolved": "22%"}, "refractive index": {"bar": "missed, with an error in a change of 11%, against a bar of 3.5% and 22% for predicting no change", "least_change_taken_as_resolved": "13%"}, "mean bond length": {"bar": "missed, with an error in a change of 2.7% among films, against a bar of 2% and 22% for predicting no change", "least_change_taken_as_resolved": "4%"}, "mean coordination number": {"bar": "missed, with an error in a change of 13% (15% among films), against a bar of 10% and 69% for predicting no change", "least_change_taken_as_resolved": "17%"}}, "failed": {"Tauc gap, between like materials": "an error in a change of 29%, against a bar of 9% and 24% for predicting no change"}}, "atoms_in_the_cell": {"Ag": 4, "Se": 93}, "density_g_per_cm3": 4.506, "youngs_modulus_gpa": 15.336, "mean_coordination": 2.165, "mean_bond_length_angstrom": 2.39, "formation_energy_ev_per_atom": 0.1, "refractive_index": 3.124, "tauc_gap_ev": 1.095, "bulk_modulus_gpa": 12.618, "shear_modulus_gpa": 5.91, "hse06_gap_between_levels_at_gamma_ev": 0.283, "failures": ["It gave no response to a field. Its gap in r²SCAN is under 0.25 eV, which is too narrow for a finite field."], "structure_from_the_learned_potential": {"cubic_cell_side_angstrom": 13.93, "positions_angstrom": {"Ag": [[12.071, 7.371, 3.199], [11.344, 1.931, 7.917], [4.684, 0.459, 3.922], [13.203, 12.583, 13.171]], "Se": [[7.492, 8.264, 5.024], [2.771, 6.517, 10.453], [0.324, 7.589, 13.093], [7.324, 4.187, 1.826], [12.328, 8.901, 13.244], [9.087, 2.731, 8.9], [4.402, 6.6, 2.438], [4.696, 8.962, 2.995], [11.682, 11.2, 3.631], [9.07, 10.328, 12.455], [4.599, 7.08, 9.133], [11.343, 5.517, 12.32], [2.71, 13.806, 6.565], [5.48, 13.318, 9.376], [1.956, 12.679, 0.732], [13.241, 4.607, 1.075], [3.601, 0.805, 9.666], [11.454, 0.748, 4.1], [11.049, 7.692, 0.859], [13.442, 7.046, 5.34], [13.332, 9.932, 2.565], [9.228, 1.485, 0.376], [9.744, 13.126, 0.548], [2.24, 0.991, 0.202], [4.65, 4.205, 0.045], [4.87, 9.472, 9.173], [10.596, 10.549, 10.65], [3.228, 9.62, 12.207], [5.405, 3.89, 9.99], [9.908, 5.898, 3.692], [7.758, 8.325, 1.075], [1.193, 2.243, 4.066], [12.284, 10.911, 7.298], [0.398, 0.21, 6.531], [8.706, 13.56, 9.925], [3.568, 5.304, 5.752], [5.768, 9.483, 0.964], [2.322, 11.705, 11.585], [5.924, 13.212, 0.85], [10.846, 12.861, 10.647], [0.328, 4.38, 4.922], [1.117, 5.814, 8.963], [6.07, 2.717, 6.57], [12.893, 2.273, 1.293], [6.94, 4.781, 11.456], [11.706, 6.489, 8.715], [8.507, 13.822, 6.258], [13.129, 8.256, 9.664], [3.13, 7.641, 6.001], [13.854, 1.449, 13.247], [5.868, 0.399, 6.298], [13.068, 1.196, 9.788], [4.737, 11.104, 6.026], [4.379, 11.759, 3.831], [11.067, 13.853, 6.24], [1.48, 7.816, 4.362], [7.667, 8.652, 11.596], [1.003, 2.567, 10.389], [1.376, 10.841, 3.615], [1.483, 5.113, 1.733], [7.999, 3.147, 5.259], [1.785, 3.61, 8.437], [9.389, 9.821, 2.194], [11.113, 9.865, 5.576], [7.186, 9.351, 9.389], [11.553, 3.248, 11.762], [1.046, 13.046, 2.928], [3.236, 2.338, 5.137], [9.145, 7.72, 6.646], [0.048, 11.267, 11.199], [0.078, 9.399, 7.866], [4.682, 1.162, 1.435], [7.933, 6.344, 8.111], [2.039, 8.87, 0.149], [5.535, 12.168, 11.405], [8.073, 11.453, 3.181], [7.479, 2.214, 3.128], [10.919, 3.125, 4.146], [5.35, 5.424, 4.182], [6.911, 13.613, 12.725], [9.505, 4.987, 1.576], [2.384, 4.318, 13.553], [0.108, 13.252, 8.755], [4.32, 2.224, 11.364], [7.547, 10.556, 5.356], [8.462, 12.258, 7.961], [5.66, 6.103, 12.948], [9.388, 4.535, 7.497], [11.92, 13.015, 1.351], [10.21, 6.494, 10.495], [9.458, 2.235, 12.047], [12.238, 3.797, 5.982], [2.625, 11.41, 7.078]]}}, "structure_relaxed_by_dft": {"cubic_cell_side_angstrom": 14.204, "positions_angstrom": {"Ag": [[12.487, 7.735, 3.258], [11.037, 1.633, 8.282], [4.32, 0.325, 4.422], [13.638, 13.433, 13.197]], "Se": [[7.716, 8.477, 5.211], [2.097, 6.91, 10.064], [0.243, 7.611, 13.397], [7.899, 4.629, 1.82], [12.514, 8.964, 13.664], [9.006, 2.882, 9.224], [4.49, 6.925, 2.358], [4.821, 9.281, 2.574], [11.996, 11.3, 3.622], [9.131, 10.448, 12.142], [4.405, 7.143, 9.998], [11.786, 5.473, 12.482], [2.757, 13.924, 6.883], [5.082, 13.502, 9.942], [2.068, 12.849, 1.118], [13.768, 4.674, 1.054], [3.2, 0.683, 10.382], [11.806, 0.421, 4.505], [11.377, 7.629, 0.974], [13.798, 7.076, 5.392], [13.691, 10.04, 2.51], [9.419, 1.592, 0.331], [10.064, 13.539, 0.479], [2.59, 0.865, 0.644], [5.054, 4.119, 0.295], [4.544, 9.504, 9.456], [10.765, 11.181, 10.543], [3.012, 9.695, 12.44], [4.937, 3.993, 10.254], [10.73, 5.899, 3.816], [8.046, 8.459, 0.954], [1.231, 2.172, 4.099], [12.603, 11.117, 7.328], [0.503, 0.151, 6.664], [8.378, 13.955, 10.176], [4.21, 5.942, 5.908], [6.12, 9.654, 0.618], [2.094, 11.849, 12.062], [6.156, 13.369, 1.144], [10.641, 13.484, 10.833], [0.327, 4.392, 4.978], [1.405, 5.741, 8.12], [6.25, 3.276, 6.497], [13.278, 2.378, 1.294], [6.853, 4.621, 11.456], [11.918, 6.627, 8.946], [8.371, 0.1, 6.42], [13.105, 8.52, 9.905], [3.285, 8.079, 5.857], [0.229, 1.626, 13.573], [5.84, 0.977, 6.557], [13.19, 1.347, 9.848], [5.069, 11.374, 6.131], [4.848, 12.145, 3.96], [10.943, 13.903, 6.56], [1.55, 7.746, 4.291], [8.125, 8.783, 10.871], [0.768, 2.866, 10.479], [1.343, 10.837, 3.872], [1.731, 5.118, 1.819], [8.299, 3.42, 5.295], [1.957, 3.492, 8.563], [9.602, 9.948, 2.176], [11.422, 10.091, 5.559], [6.831, 9.524, 9.015], [11.825, 3.178, 12.024], [1.13, 13.11, 3.333], [3.353, 2.582, 4.908], [9.386, 7.822, 6.818], [14.014, 11.535, 11.616], [14.177, 9.554, 8.132], [4.829, 0.998, 1.891], [8.085, 6.446, 8.203], [1.997, 8.811, 0.164], [5.426, 12.29, 11.898], [8.301, 11.553, 3.17], [7.841, 2.644, 3.078], [11.415, 2.749, 4.441], [5.744, 5.972, 4.055], [6.863, 13.752, 13.168], [10.265, 4.883, 1.807], [2.76, 4.096, 14.061], [0.006, 13.65, 8.939], [4.148, 2.283, 11.782], [7.899, 10.79, 5.452], [8.091, 12.775, 8.179], [5.939, 5.918, 13.204], [9.569, 4.585, 7.764], [12.248, 13.426, 1.195], [10.507, 6.466, 10.791], [9.631, 2.388, 12.243], [12.747, 3.536, 6.218], [2.787, 11.535, 6.886]]}}, "run_times": ["melt and quench on the learned potential PET-MAD-S 1.6, 6 runs (97 to 101 atoms): 6,574 to 6,935 s each on 4 vCPUs (AMD EPYC).", "r²SCAN+rVV10 relaxation in VASP, 6 runs (97 to 101 atoms): 639 to 2,932 s each on 16 vCPUs (AMD EPYC, Intel Xeon).", "a step, with no result, 4 runs: 59 to 132 s each on 16 vCPUs (Intel Xeon).", "r²SCAN+rVV10 elastic constants in VASP, 6 runs (97 to 101 atoms): 693 to 1,993 s each on 16 vCPUs (AMD EPYC, Intel Xeon).", "HSE06 levels in VASP, 4 runs (97 to 101 atoms): 177 to 238 s each on 16 vCPUs (Intel Xeon).", "r²SCAN optical spectrum in VASP, 4 runs (97 to 101 atoms): 424 to 930 s each on 16 vCPUs (AMD EPYC, Intel Xeon)."]}